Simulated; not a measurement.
{"formula": "Ra3Gd2MoO9", "space_group": "P-3m1", "property": "Mössbauer parameters", "of": {"nucleus": "155Gd"}, "method": {"name": "r²SCAN", "program": "dft", "known_error": "In our tests its isomer shifts missed 17 measured ones by 0.02 mm/s on average, of a range of 0.7."}, "notes": ["The parameters are for atoms at rest. Velocities are for the γ ray of 86.5 keV. The coupling is eQVzz, for the ground level's tabulated quadrupole moment Q of +1270 mb (Stone, IAEA, INDC(NDS)-0833, 2021).", "The isomer shift is against a source in SmPd₃, from the density at the nucleus by a straight line that is fitted to the measured shifts of 17 sites. Thirteen of those sites are in closely related silicides, and none is in an oxide. In our tests on three metals, Vzz was 0.4 to 1.6 times the measured one.", "Spin–orbit coupling is left out, which can move the gradients at and beside Gd. In our tests it moved some heavy elements' by next to nothing, and Bi's in Bi₂Se₃ by over half.", "The gradients are those of the magnetic state, whose order, uneven filling of the orbitals or slight distortion can give a site a gradient or an asymmetry that the structure's symmetry forbids.", "The remaining notes are on the crystal's structure and ground state.", "Nearly all the compounds of Ra from which the hull is built are copies of like elements' compounds, so a missing competing phase is likelier than usual.", "The gap in r²SCAN is typically 20 to 30% too narrow, by our tests.", "r²SCAN can choose the wrong magnetic order, or give one to a crystal that really has none."], "caution": "The crystal's structure or ground state is in some doubt; see the notes after the results.", "values": {"sites": {"Gd": {"isomer_shift_mm_per_s": 0.4, "quadrupole_coupling_mm_per_s": -0.21, "Vzz_1e21_V_per_m2": -0.47, "asymmetry": 0, "Vzz_axis": "along c"}}}, "structure": {"cell": {"a": 6.145, "c": 7.506}, "sites": [["Ra", "1a", 0, 0, 0], ["Ra", "2d", "1/3", "2/3", 0.323], ["Gd", "2d", "1/3", "2/3", 0.8292], ["Mo", "1b", 0, 0, 0.5], ["O", "3e", 0.5, 0, 0], ["O", "6i", 0.1491, 0.8509, 0.647]], "relaxed_in": "r²SCAN", "starting_structure": "a guess, made by putting other elements into another crystal's structure, with its cell estimated from like compounds, by learned potentials and a fit to DFT's volumes"}, "ground_state": {"method": "r²SCAN", "program": "dft", "energy_above_hull_meV_per_atom": 0, "magnetic_order": "ferromagnetic", "kind_of_order_is_decided_in_this_method": false}, "notes_on_the_results": {"notes": ["No hyperfine field is given, since in our tests at Eu and Gd its contact part was 3 to 8 times the whole measured field.", "The remaining notes are on the crystal's structure and ground state.", "The magnetic order is undecided, since the lowest states are too close to rank with confidence.", "The gap depends on the order: in r²SCAN and on the same k-points, another state, with opposed spins and no net moment, has a gap that is 0.28 eV wider."]}, "run_times": {"this_property": ["r²SCAN single point with electric field gradients (15 atoms, 144 k-points, spin-polarised): 2.4 min on 4 vCPUs (Intel Xeon)."]}}